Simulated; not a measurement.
{"formula": "Ta3NiRu2", "space_group": "Cmmm", "property": "Bader charges", "method": {"name": "r²SCAN, with Bader's analysis of the density", "program": "our DFT code", "known_error": "In our tests on over 100 crystals, our DFT code's and VASP's mean charges of an element differed by 0.01 e in the median, and by about 0.3 e at most, in perchlorates, where our DFT code's match a calculation with all the electrons."}, "notes": ["Sites are numbered by element in the order of the structure's list, and are given only where an element's atoms differ by 0.05 e or more.", "A Bader charge is not an oxidation state: in a salt it's usually smaller, and in an alloy it also counts how the atoms share the space.", "Our own script averages the atoms' charges, and gives any maximum of the density on a bond between two like atoms of a non-metal or metalloid to those atoms.", "Electrons between the atoms, as in an electride, count as an atom's unless the density has a maximum there.", "The values leave out spin–orbit coupling."], "values": {"mean_charges_e": {"Ta": 1.11, "Ni": -0.92, "Ru": -1.2}, "charges_of_unlike_sites_e": {"Ta1": 1.28, "Ta2": 1.03, "Ru1": -1.2, "Ru2": -1.16, "Ru3": -1.23}, "mean_basin_volumes_Å3": {"Ta": 13.9, "Ni": 13.7, "Ru": 18.0}}, "structure": {"cell": {"a": 4.325, "b": 13.262, "c": 6.374}, "sites": [["Ta", "4k", 0, 0, 0.2568], ["Ta", "8n", 0, 0.3245, 0.2345], ["Ni", "4i", 0, 0.1403, 0], ["Ru", "2b", 0.5, 0, 0], ["Ru", "2c", 0.5, 0, 0.5], ["Ru", "4j", 0, 0.1671, 0.5]], "relaxed_in": "r²SCAN", "starting_structure": "a calculated one from the Alexandria database"}, "ground_state": {"method": "r²SCAN", "program": "our DFT code", "energy_above_hull_meV_per_atom": 88, "magnetic_order": "none"}, "run_times": {"this_property": ["Our DFT code, r²SCAN single point with Bader charges (12 atoms, 480 k-points): 2.1 min on 4 vCPUs (Intel Xeon)."]}}